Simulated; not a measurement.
{"formula": "Y3Al5O12", "space_group": "Ia-3d", "property": "point defect", "of": {"defect": "Hf on Y's site"}, "method": {"name": "DD-RSH-CAM supercell at one k-point, with the atoms relaxed from where r²SCAN left them after a search in PBEsol, and corrected for its size, with r²SCAN's changes of energy in a larger supercell of 160 atoms", "program": "VASP 6.6.1, with our DFT code for the band gap and the permittivities, and pydefect 0.10.1 for the correction", "known_error": "Seventeen donors' levels were 0.19 eV from measured ones on average, but the six deeper than 0.1 eV were 0.4 off and the worst 1.7; those tests had no larger supercell and no relaxation in the hybrid. This method failed a later check on impurities of many sorts, though it would have passed without the cases in Ge. It missed 6 of 24 measured levels, and we allowed at most a fifth. With each missed one put at a band edge, it was off by 19% of the gap on average, and a guess of mid-gap by 28%. That leaves out 82 more, which it hadn't settled or hadn't been run for. Of the 17 in hosts other than Ge it missed 3, and was off by 14%, against that guess's 25%."}, "notes": ["Charges from +1 to −1 were calculated, in a supercell of 80 atoms whose images lie 10.4 Å apart. There, at one mean-value k-point, away from Γ, VASP relaxed eleven defect structures with PBEsol, and then, with r²SCAN, the best at each charge that the defect held. A relaxation stops, often at its first step in the second functional, once it is predicted to gain under 4 meV more in the first or 8 meV in the second, and that gain is counted. One that runs out of steps may have up to 50 meV left. The size correction (after Kumagai and Oba) uses a static permittivity of 11.1.", "Where Hf has a partly filled d or f shell, its levels are less sure, since its starting structures and spins come from semilocal functionals, and a hybrid too can misplace such a shell.", "Each charge's spin was chosen at a k-point that splits degenerate levels, and in PBEsol unless another came close there, so a higher one may be the true one. Only the nearest neighbours are listed, so longer bonds may be left out.", "Spin–orbit coupling is left out, though it is strong in the 5d shell of Hf, so any level or spin that involves that shell is less sure.", "The remaining notes are on the crystal's structure and ground state.", "The gap in r²SCAN is typically 20 to 30% too narrow, by our tests."], "caution": "Some of these results are doubtful; see the notes after them.", "structure": {"cell": {"a": 12.01}, "sites": [["Y", "24c", 0.125, 0, 0.25], ["Al", "16a", 0, 0, 0], ["Al", "24d", 0.375, 0, 0.25], ["O", "96h", 0.0307, 0.0504, 0.6489]], "relaxed_in": "r²SCAN", "starting_structure": "a measured one from the Crystallography Open Database"}, "values": {"host_band_gap_eV": 8.15, "stable_charges": [1, 0, -1], "further_charges_may_be_stable": true, "transition_levels": [{"charges": "+1/0", "above_valence_band_eV": 6.68, "below_conduction_band_eV": 1.47}, {"charges": "0/-1", "above_valence_band_eV": 7.71, "below_conduction_band_eV": 0.43}], "capture_of_a_carrier": {"charge_before": 0, "captures": "hole", "zero_phonon_line_eV": 6.68, "relaxation_energy_eV": 1.09, "mean_phonon_energy_meV": 75, "huang_rhys_factor": 14.5, "classical_barrier_to_nonradiative_capture_eV": 7.18, "emission_peak_if_radiative_eV": 5.59, "emission_width_at_300_K_eV": 0.71}}, "ground_state": {"method": "r²SCAN", "program": "our DFT code", "energy_above_hull_meV_per_atom": 0, "magnetic_order": "none"}, "notes_on_the_results": {"notes": ["VASP then relaxed the perfect cell and four of the defect's structures in DD-RSH-CAM, on the same lattice. The perfect cell's atoms moved by up to 0.02 Å, which gained 0.06 eV, and the defect's structures were given the same moves beforehand. The valence-band top is the perfect cell's highest level, moved by r²SCAN's step from its k-point to the true top. The gap of 8.15 eV is DD-RSH-CAM's by our DFT code on r²SCAN's structure, plus the 0.04 eV by which relaxing widened it at the cell's k-point. DD-RSH-CAM's share of exact exchange falls from 100% at short range to 29% at long range, which is the inverse of the crystal's electronic permittivity, and is half way between at 0.3 Å.", "With r²SCAN, VASP also relaxed the states that are stable or nearly so in a larger supercell, of 160 atoms whose images lie 12.0 Å apart, and corrected them likewise. That changed their energies by −0.03 eV at +1 and −0.03 eV at 0. DD-RSH-CAM wasn't run in that cell, and its energies at those charges are given the same changes.", "As the Fermi level rises through the gap, the defect's charge goes from +1 to 0, then −1. (+1/0) lies 6.68 eV above the valence-band top and 1.47 eV below the conduction-band bottom. (0/−1) lies 7.71 eV above the valence-band top and 0.43 eV below the conduction-band bottom.", "Counting from the valence-band top, the study from r²SCAN's energies, in HSE06's gap of 6.3 eV, has (+1/0) at 4.95 eV. That puts (+1/0) 1.30 eV below HSE06's conduction-band bottom. That study's energy at a charge of 0 isn't plain r²SCAN's, whose self-interaction tends to spread a carrier. The trapped electron's energy is taken from its orbital, as calculated in the same structure without that carrier. Not all of that study's levels are settled.", "At a charge of +1, it has 8 O at 2.16 to 2.35 Å, where Y had 8 O at 2.30 to 2.45 Å. At a charge of 0, with one unpaired electron and 86% of the atoms' spin on one Hf, it has 8 O at 2.24 to 2.41 Å, where Y had 8 O at 2.30 to 2.45 Å. At a charge of −1, it has 6 O at 2.17 to 2.36 Å, where Y had 8 O at 2.30 to 2.45 Å (of which 2 O are now 2.67 Å away), and lies 0.3 Å off the site.", "The defect's own relaxation in DD-RSH-CAM gained 0.02 eV at +1, 0.01 eV at 0 and 0.28 eV at −1. With self-interaction taken out, the study in r²SCAN traps an electron 1.30 eV from the conduction-band bottom, at a charge of 0. Methods can differ by half an eV or more on such a carrier, even on one structure.", "At a charge of 0 the defect can capture a hole from the valence-band top, which frees 6.68 eV. The atoms then move, by 1.5 amu^½ Å in mass-weighted distance, and give 1.09 eV to phonons, so the emission peaks at 5.59 eV. Of that relaxation, 0.45 eV is the correction for the cell's size, mostly for the ions' polarisation beyond it. The motion and its forces are only those within the cell. By the forces that set off that motion, the phonons' mean energy is 75 meV, and so the Huang–Rhys factor is 14. That makes the band 0.67 eV wide at half its height in the cold, and 0.71 eV at 300 K. The two states' parabolas cross 7.2 eV up, which is the classical barrier to capture without light. Any error in DD-RSH-CAM's gap passes into these energies. Stiff modes rule the phonons' mean energy, so the Huang–Rhys factor is a lower bound. This isn't the light of a transition within Hf's own d or f shells, which wasn't calculated. This hybrid's light wasn't checked against measurement.", "No starting structure put a second electron into the first one's distortion, so a state with two may lie lower than any here, which would deepen its level or add one.", "In the study in r²SCAN, the last electron at a charge of −1 is bound hardly more deeply, if at all, than one that traps itself in the perfect crystal, which gains perhaps 0.25 eV with its self-interaction avoided. So it may belong or pass to the host, and that charge may not be stable. In our tests on nine oxides of Zn, Cd or main-group metals, DD-RSH-CAM's gap was always wider than the measured one, by 0.7 eV on average. So this gap may be too wide, and levels may lie nearer one edge or both than is given.", "The functionals r²SCAN, HSE06 and DD-RSH-CAM agree that this defect can turn positive (a donor level), but not on whether it can also turn negative (an acceptor level): in r²SCAN and HSE06 it is stable at a charge of +1 and 0; in DD-RSH-CAM at +1, 0 and −1. A level counts here however deep it is, and needn't dope the crystal. Further charges may be stable in each. The one level that can be compared is (+1/0): HSE06 and DD-RSH-CAM put it 87% and 82% of the way up their gaps, and differ by 5% of the gap. Levels that aren't settled in r²SCAN are left out of this comparison, and the functionals may differ more on those. These results aren't independent: each hybrid starts from r²SCAN's structures and spins and tries no other charge, and r²SCAN takes HSE06's band edges.", "Across a series of dopants on Y's site in this crystal, r²SCAN, HSE06 and DD-RSH-CAM agree on the trend of the levels that all three give as values. Among 6 dopants, 28 pairs of those levels have the same charges and lie at least 5% of the gap apart in some functional, and all three put 28 of these pairs in the same order. That leaves out any level that one of them doesn't settle, on which they may agree less. On whether a dopant can turn positive, negative, both or neither anywhere in the gap, they agree for 5 of the 6 whose stable charges all three give."]}, "run_times": {"this_property": ["Our DFT code, r²SCAN DFPT permittivity and Born charges with their ground state (80 atoms, 3×3×3 k-mesh, further k-points of its own for the field's response): 52 s on 16 vCPUs (Intel Xeon).", "Our DFT code, RPA@r²SCAN dielectric matrix at one q-point with its ground state (80 atoms, 1 k-point, 3,614 empty bands, 100 eV screening cutoff): 3.1 min on 16 vCPUs (AMD EPYC).", "Our DFT code, DD-RSH-CAM single point (80 atoms, 2×2×2 k-mesh): 2.1 min on 16 vCPUs (AMD EPYC).", "Our DFT code, DD-RSH-CAM's screened stand-in single point with band energies (80 atoms, 2×2×2 k-mesh, bands at 1 k-point): 2.2 min on 32 vCPUs (AMD EPYC).", "Our DFT code, r²SCAN single point (80 atoms, 3×3×3 k-mesh): 9 s on 16 vCPUs (AMD EPYC).", "Our DFT code, HSE06 single point with band energies (80 atoms, 2×2×2 k-mesh, bands at 1 k-point): 2.5 min on 32 vCPUs (AMD EPYC).", "Our DFT code, r²SCAN single point with band energies (80 atoms, 3×3×3 k-mesh, bands at 4 k-points): 14 s on 16 vCPUs (AMD EPYC).", "Our DFT code, r²SCAN DFPT Γ-point phonons, permittivity and Born charges with their ground state (80 atoms, 3×3×3 k-mesh, further k-points of its own for the field's response): 4.8 min on 16 vCPUs (AMD EPYC).", "pydefect, finite-size charge corrections, 22 runs: 1 to 3 s each on 4 vCPUs (AMD EPYC), summing to 48 s.", "Its runs, timed or not, include those on the perfect crystal, and the semilocal search for the defect's structures."]}}